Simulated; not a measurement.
{"formula": "VFe4Ir", "space_group": "C2/m", "property": "orbital make-up of the electronic states", "method": {"name": "r²SCAN, with Löwdin's projections of the states", "program": "our DFT code", "known_error": "In our tests on 61 crystals, our DFT code and VASP agreed within 0.05 eV on a centre and 1 point on a share nine times in ten, but another choice of orbitals often changes a share by 10 to 60% of itself, and typically moves a centre by 0.1 eV, or by 0.3 for an early metal's d and 0.7 for a metal's p."}, "notes": ["Our DFT code projects the states on free atoms' orbitals, made orthogonal by Löwdin's method, and our own script averages over energy, so counts and shares are approximate.", "A shell's centre is the mean energy of the middle 80% of its filled states, over all its element's atoms, and its marks are the means around their 10% and 90% points. Its count includes its share of the bonds, so a formally empty shell has one too.", "Energies are from the Fermi level, and states are counted down to −12 eV, or −17 for V 3d. A shell may have gaps between its marks, so its centre is a mean and needn't be a level. Weight in a distant band can pull a mark far out, and the centre too.", "Densities of states are of both spins, and are converged to about 5%, except beside narrow peaks and in dips. Those at the Fermi level are averaged over about 0.1 eV, so beside a steep edge they take in its tail.", "The rest of the states lies in shells that aren't named, such as most elements' outer s, or in no orbital, as between the atoms. Most metals' empty p shells aren't projected on, so their neighbours' counts and shares take in part of that weight.", "These states are calculated without spin–orbit coupling, which would split Ir 5d.", "The remaining notes are on the crystal's structure and ground state.", "r²SCAN puts the magnetic metals Cr, Fe and Co too low in energy beside many of their compounds, so one that has been made can seem unstable, most of all where that element is among its competing phases.", "r²SCAN can give a metal moments that are too large, or that the real one lacks, and can choose the wrong order."], "values": {"filled_shells": {"V 3d": {"electrons_per_atom": 3.9, "centre_eV": -2.49, "lower_mark_eV": -4.7, "upper_mark_eV": -0.9}, "Fe 3d": {"electrons_per_atom": 6.7, "centre_eV": -3.06, "lower_mark_eV": -5.1, "upper_mark_eV": -1.2}, "Ir 5d": {"electrons_per_atom": 8.1, "centre_eV": -3.66, "lower_mark_eV": -5.7, "upper_mark_eV": -1.3}}, "states_at_the_fermi_level_per_eV_per_atom": 0.56, "mean_states_per_eV_per_atom_in_ranges_from_the_fermi_level": {"−1.5 to 0 eV": 0.75, "−0.3 to 0 eV": 0.52, "0 to 0.3 eV": 0.61, "0 to 1.5 eV": 0.96}, "shares_at_the_fermi_level_percent": {"Fe 3d": 54, "V 3d": 19, "Ir 5d": 11, "the rest": 16}, "states_at_the_fermi_level_per_eV_per_atom_of_its_element": {"V 3d": 0.65, "Fe 3d": 0.45, "Ir 5d": 0.38}}, "structure": {"cell": {"a": 9.351, "b": 2.948, "c": 5.761, "beta": 107.99}, "sites": [["V", "2a", 0, 0, 0], ["Fe", "4i", 0.3288, 0, 0.6682], ["Fe", "4i", 0.3294, 0, 0.161], ["Ir", "2c", 0, 0, 0.5]], "relaxed_in": "r²SCAN", "starting_structure": "a calculated one from the Alexandria database"}, "ground_state": {"method": "r²SCAN", "program": "our DFT code", "energy_above_hull_meV_per_atom": 32, "magnetic_order": "ferrimagnetic"}, "notes_on_the_results": {"notes": ["Within 1.5 eV of the Fermi level the density of states, per eV and atom and averaged over about 0.1 eV, is highest (1.56) at −1.40 eV. Within 1.5 eV of the Fermi level it is lowest (0.38) at −0.45 eV."]}, "run_times": {"this_property": ["Our DFT code, r²SCAN single point with density of states (6 atoms, 1,183 k-points, 6,348-point k-mesh for the density of states, spin-polarised): 81 s on 16 vCPUs (AMD EPYC)."]}}